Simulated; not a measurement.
{"material": "amorphous As₁₃Se₈₇", "nominal_atomic_percent": {"As": 13.0, "Se": 87.0}, "how_its_cells_were_made": "A learned potential (a NEP) cooled 6 melts of about 100 atoms (starting temperature 1200 K) at 0.7 K/ps, under 0.3 GPa, and another, PET-MAD, annealed them. VASP, in r²SCAN+rVV10 without spin, then relaxed each glass's atoms and volume at 0 K. The melts were cooled under a load, which was chosen to bring six trial glasses near their measured densities. So fast a quench leaves more disorder than a real glass has, and the composition may really crystallise or unmix.", "cell": "Number 1 of 6. One cell's values scatter about the glass's.", "atoms_in_the_cell": {"As": 14, "Se": 90}, "structure": {"method": "A learned potential's quench, last relaxed in r²SCAN+rVV10 by our DFT code.", "cubic_cell_side_angstrom": 14.668, "positions_angstrom": {"As": [[0.19, 7.71, 10.6], [5.22, 9.54, 2.64], [3.37, 7.36, 8.72], [7.94, 3.76, 11.79], [12.97, 7.78, 13.78], [4.48, 4.34, 3.79], [9.85, 8.07, 14.04], [6.39, 13.51, 3.96], [8.77, 9.05, 2.4], [2.28, 9.67, 6.07], [9.66, 12.69, 2.45], [10.9, 1.73, 7.48], [4.02, 1.13, 4.7], [3.21, 11.5, 0.35]], "Se": [[0.92, 8.73, 1.79], [0.83, 3.35, 5.6], [2.25, 4.85, 6.72], [8.54, 1.42, 7.96], [3.77, 13.48, 13.77], [8.49, 3.99, 14.11], [5.04, 6.91, 0.11], [14.07, 3.08, 1.39], [4.86, 9.89, 12.54], [8.14, 2.48, 5.83], [6.41, 8.46, 4.42], [12.94, 6.03, 5.44], [10.6, 9.72, 0.97], [10.73, 8.33, 8.29], [2.5, 7.03, 10.94], [14.44, 6.32, 12.56], [5.64, 3.49, 7.32], [10.32, 11.24, 4.35], [12.84, 13.59, 7.21], [14.38, 7.19, 6.9], [8.41, 12.9, 7.07], [0.49, 11.29, 6.3], [10.97, 5.92, 11.49], [1.39, 14.61, 1.63], [11.37, 7.68, 4.77], [8.28, 11.14, 5.5], [10.28, 3.56, 6.06], [12.79, 2.68, 3.34], [6.11, 13.39, 13.39], [6.42, 11.67, 9.93], [5.54, 8.29, 9.32], [9.01, 9.56, 12.19], [3.05, 0.14, 9.27], [11.0, 4.34, 9.78], [6.97, 4.86, 8.7], [9.85, 4.67, 2.37], [9.6, 7.63, 6.26], [14.02, 12.28, 11.85], [8.03, 4.8, 3.84], [13.54, 1.12, 10.22], [8.62, 11.77, 9.13], [2.86, 3.18, 2.4], [3.61, 3.56, 0.2], [1.0, 12.54, 0.56], [14.66, 5.33, 1.62], [12.67, 6.47, 1.12], [8.58, 14.5, 3.57], [8.05, 7.37, 0.8], [3.45, 3.5, 8.24], [13.66, 3.21, 7.06], [2.55, 12.62, 9.95], [8.61, 6.08, 11.52], [6.27, 13.73, 11.09], [10.66, 2.46, 2.37], [11.78, 11.94, 8.51], [13.69, 3.0, 11.64], [14.38, 11.37, 4.07], [6.88, 7.05, 7.85], [9.13, 0.41, 13.44], [6.3, 4.33, 2.22], [14.09, 6.05, 8.99], [0.27, 1.68, 8.45], [5.75, 0.04, 6.01], [12.69, 10.38, 11.85], [14.04, 9.1, 3.53], [3.89, 1.37, 11.15], [8.03, 1.84, 0.3], [2.97, 5.79, 14.48], [5.07, 0.43, 2.66], [11.46, 0.74, 13.67], [2.59, 3.26, 11.52], [7.14, 10.79, 1.81], [14.36, 9.59, 14.65], [0.62, 0.02, 3.85], [3.38, 6.47, 3.4], [3.89, 11.27, 3.79], [4.28, 11.01, 6.08], [12.42, 9.75, 7.67], [0.25, 12.37, 9.61], [4.52, 7.28, 5.27], [11.86, 13.75, 2.39], [2.41, 14.06, 5.25], [2.61, 9.87, 13.27], [10.47, 11.3, 12.43], [0.87, 2.6, 13.01], [11.38, 0.06, 5.78], [10.03, 2.64, 11.1], [12.22, 13.47, 0.08], [5.51, 7.59, 12.61], [2.06, 9.35, 8.47]]}}, "density": {"method": "The volume that VASP's r²SCAN+rVV10 gave after the learned potential's quench.", "known_error": "It was about 4% under the measured density in 32 chalcogenide glasses and films.", "g_per_cm3": 4.29}, "thermal_conductivity": {"method": "Calculated by the harmonic theory of Allen and Feldman, in r²SCAN+rVV10 without spin, by our plane-wave PAW DFT code. That relaxed the cell's atoms again at its volume, to 0.003 eV/Å, and found its force constants by perturbation theory, at 300 eV and Γ. They were interpolated to 4×4×4 wavevectors, with the long-ranged forces of the Born charges. A mode's diffusivity sums its couplings to the others by the heat flux, and we gave that sum's delta function a Gaussian's standard deviation of 0.33 meV, which is four spacings of the lower half of the modes. The modes have Bose–Einstein statistics, and the structure is frozen at every temperature. Anharmonicity, the long free paths of sound waves, any electrons' heat and a film's interfaces are left out.", "known_error": "It usually reads low, and it failed its check on changes. For about 35 chalcogenide glasses and films at room temperature, it gave a median of about 0.75 of the measured value, and 0.6 to 1.15 for eight in ten. Most bulk selenides read about 0.7, as did Ge₂Sb₂Te₅, the best-measured film, while one laboratory's films and two Te-rich glasses mostly read high. It followed the changes among bulk Ge–Ga–Se glasses, but among like tellurides it did worse than assuming none. Other temperatures are unchecked, and many such glasses soften or crystallise below 600 K.", "at_300_k_w_per_m_k": 0.135, "along_x_y_and_z_at_300_k_w_per_m_k": [0.137, 0.135, 0.134], "by_temperature_w_per_m_k": {"100 K": 0.124, "150 K": 0.13, "200 K": 0.133, "250 K": 0.135, "300 K": 0.135, "400 K": 0.136, "500 K": 0.137, "600 K": 0.137}}, "dielectric_response": {"method": "Perturbation theory in r²SCAN+rVV10 by our DFT code, on one shifted k-point, with the ions' part from the harmonic modes at Γ. One soft mode can dominate that part in a cell.", "known_error": "These weren't checked against measurements, and defect levels in a quenched cell's gap can inflate them. In 99 chalcogenide cells the electronic constant was a median 6% above that of a method in VASP, and the static one 9%.", "electronic_dielectric_constant": 7.76, "static_dielectric_constant": 9.52, "mean_born_charges_e": {"As": 1.6, "Se": -0.25}}, "run_times": ["r²SCAN+rVV10 relaxation, perturbation theory with a field and Allen–Feldman sums in our DFT code (104 atoms): 1,469 s on 16 vCPUs (AMD EPYC)."]}